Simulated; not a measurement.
{"formula": "Na2Ga2GeSe6", "space_group": "Fdd2", "property": "Bader charges", "method": {"name": "r²SCAN+rVV10, with Bader's analysis of the density", "program": "our DFT code", "known_error": "In our tests on over 100 crystals, our DFT code's and VASP's mean charges of an element differed by 0.01 e in the median, and by about 0.3 e at most, in perchlorates, where our DFT code's match a calculation with all the electrons."}, "notes": ["Sites are numbered by element in the order of the structure's list, and are given only where an element's atoms differ by 0.05 e or more.", "A Bader charge is not an oxidation state: in a salt it's usually smaller, and in an alloy it also counts how the atoms share the space.", "Our own script averages the atoms' charges, and gives any maximum of the density on a bond between two like atoms of a non-metal or metalloid to those atoms.", "The remaining notes are on the crystal's structure and ground state.", "The gap in r²SCAN+rVV10 is typically 20 to 30% too narrow, by our tests."], "values": {"mean_charges_e": {"Na": 0.86, "Ga": 1.08, "Ge": 1.07, "Se": -0.83}, "charges_of_unlike_sites_e": {"Se1": -0.77, "Se2": -0.87, "Se3": -0.83}, "mean_basin_volumes_Å3": {"Na": 10.9, "Ga": 14.2, "Ge": 15.3, "Se": 37.7}}, "structure": {"cell": {"a": 13.199, "b": 23.62, "c": 7.531}, "sites": [["Na", "16b", 0.084, 0.2042, 0], ["Ga", "16b", 0.1112, 0.1164, 0.538], ["Ge", "8a", 0, 0, 0.2481], ["Se", "16b", 0.0459, 0.4223, 0.5705], ["Se", "16b", 0.0621, 0.3594, 0.0773], ["Se", "16b", 0.1078, 0.2716, 0.6759]], "relaxed_in": "r²SCAN+rVV10", "starting_structure": "a calculated one from the Materials Cloud three-dimensional crystals database, as copied in the data set Massive Atomic Diversity"}, "ground_state": {"method": "r²SCAN+rVV10", "program": "our DFT code", "energy_above_hull_meV_per_atom": 0, "magnetic_order": "none"}, "run_times": {"this_property": ["Our DFT code, r²SCAN+rVV10 single point with Bader charges (22 atoms, 75 k-points): 31 s on 16 vCPUs (AMD EPYC)."]}}